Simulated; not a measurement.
{"formula": "Na2LaYTe4", "space_group": "P2/m", "property": "effective masses", "method": {"name": "r²SCAN+rVV10 without spin–orbit coupling or phonons, as the bare bands' conductivity masses, averaged over each edge's carriers at 300 K", "program": "The DFT code and BoltzTraP2 26.3.1", "known_error": "In our tests against HSE06 with spin–orbit coupling, r²SCAN's mean masses were 8% off for the electrons of 12 semiconductors and 13% off for the holes of nine, which were mostly too light."}, "notes": ["A carrier's mass is the harmonic mean over directions.", "The distance to the next band is the least at one k-point, among the states within 0.1 eV of the edge.", "Spin–orbit coupling on its heavy atoms can change the masses markedly.", "Coordinates of k are in the reciprocal axes of the conventional cell.", "The remaining notes are on the crystal's structure and ground state.", "The gap in r²SCAN+rVV10 is typically 20 to 30% too narrow, by our tests.", "With spin–orbit coupling a gap in r²SCAN+rVV10 is usually too narrow, so it needn't be nearer the real one than the gap without."], "values": {"electron_mass_mₑ": 0.54, "electron_masses_by_direction_mₑ": {"at 2° from a": 0.48, "along b": 0.49, "at 2° from the normal to the ab plane": 0.68}, "electron_density_of_states_mass_mₑ": 0.89, "effective_density_of_conduction_states_at_300_K_per_cm3": 2.1e+19, "conduction_bottom_at": "zone-boundary point k = (0.5, 0.5, −0.5)", "distance_to_the_next_conduction_band_eV": 0.04, "hole_mass_mₑ": 0.84, "hole_masses_by_direction_mₑ": {"at 3° from a": 0.67, "along b": 0.77, "at 3° from the normal to the ab plane": 1.2}, "hole_density_of_states_mass_mₑ": 1.3, "effective_density_of_valence_states_at_300_K_per_cm3": 3.8e+19, "valence_top_at": "Γ", "distance_to_the_next_valence_band_eV": 0.0}, "structure": {"cell": {"a": 7.813, "b": 4.506, "c": 7.863, "beta": 109.3}, "sites": [["Na", "1a", 0, 0, 0], ["Na", "1e", 0.5, 0.5, 0], ["La", "1f", 0, 0.5, 0.5], ["Y", "1g", 0.5, 0, 0.5], ["Te", "2m", 0.258, 0, 0.7433], ["Te", "2n", 0.2638, 0.5, 0.2621]], "relaxed_in": "r²SCAN+rVV10", "starting_structure": "a calculated one from the Alexandria database"}, "ground_state": {"method": "r²SCAN+rVV10", "program": "dft", "energy_above_hull_meV_per_atom": 7, "magnetic_order": "none"}, "run_times": {"this_property": ["r²SCAN+rVV10 single point with band energies, 5 runs (8 atoms, 32 k-points): from 6 s (bands at 260 k-points) to 28 s (bands at 284 k-points) on 16 vCPUs, summing to 85 s.", "r²SCAN+rVV10 single point with band energies (8 atoms, 32 k-points, bands at 51 k-points): 32 s on 4 vCPUs (Intel Xeon).", "BoltzTraP2, band interpolation and Boltzmann transport (8 atoms, 5 bands, 631 irreducible k-points): 25 s on 4 vCPUs (Intel Xeon).", "Together these used 26 vCPU-minutes."]}}